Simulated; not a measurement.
{"formula": "Sc4Fe2Ga5", "space_group": "P2/m", "property": "plasma frequency and Fermi velocity", "method": {"name": "r²SCAN", "program": "The DFT code and BoltzTraP2 26.3.1", "known_error": "In our tests on 28 metals, its plasma frequencies missed the measured ones by 13% in the median and were mostly too high, most of all in the magnets Fe and FeSn, at 1.7 and 2.6 times the measured."}, "notes": ["BoltzTraP2 interpolated the bands from 1092 irreducible k-points. The sums over the Fermi surface are at 300 K, without spin–orbit coupling. The plasma frequency is Drude's, unscreened. All electrons are taken to have one mean free path λ, which isn't calculated. Correlations that make electrons heavier are left out.", "These are the figures of the magnetic order that is given, and can change much with that order.", "The remaining notes are on the crystal's structure and ground state.", "r²SCAN puts the magnetic metals Cr, Fe and Co too low in energy beside many of their compounds, so one that has been made can seem unstable, most of all where that element is among its competing phases.", "r²SCAN can give a metal moments that are too large, or that the real one lacks, and can choose the wrong order."], "values": {"plasma_frequency_eV": 3.08, "rms_fermi_velocity_1e5_m_per_s": 3.18, "resistivity_times_mean_free_path_1e-16_ohm_m2": 18.5, "lowest_plasma_frequency_eV": 2.31, "highest_plasma_frequency_eV": 4.03, "resistivity_times_mean_free_path_along_best_axis_1e-16_ohm_m2": 12.1, "resistivity_times_mean_free_path_along_worst_axis_1e-16_ohm_m2": 29.7}, "structure": {"cell": {"a": 6.831, "b": 3.232, "c": 8.787, "beta": 95.11}, "sites": [["Sc", "2m", 0.244, 0, 0.5558], ["Sc", "2m", 0.3381, 0, 0.1326], ["Fe", "2n", 0.4423, 0.5, 0.3738], ["Ga", "1b", 0, 0.5, 0], ["Ga", "2n", 0.0663, 0.5, 0.3009], ["Ga", "2n", 0.3099, 0.5, 0.8379]], "relaxed_in": "r²SCAN", "starting_structure": "a guess, made by putting other elements into a structure that a learned potential had relaxed, and scaling its cell"}, "ground_state": {"method": "r²SCAN", "program": "dft", "energy_above_hull_meV_per_atom": 162, "magnetic_order": "antiferromagnetic"}, "notes_on_the_results": {"notes": ["The plasma frequency is 4.03 eV along b, 2.62 along [10−1] and 2.31 at 16° from [101], with a root mean square of 3.08. On their own k-mesh, these sums have 0.63 states per eV and atom at the Fermi level.", "The resistivity times λ is 12.1 × 10⁻¹⁶ Ω m² along b, 21.7 at 2° from [10−1] and 29.7 at 13° from [101], with a harmonic mean of 18.5."]}, "run_times": {"this_property": ["r²SCAN single point with band energies, 9 runs (22 atoms, 240 k-points, spin-polarised): from 60 s (bands at 64 k-points) to 2.6 min (bands at 320 k-points) on 16 vCPUs (AMD EPYC), summing to 17 min.", "BoltzTraP2, band interpolation and Boltzmann transport, 4 runs (22 atoms, 30 bands): from 4 s (64 irreducible k-points) to 10 s (1,092 irreducible k-points) on 4 vCPUs (AMD EPYC), summing to 24 s.", "Together these used 4.6 vCPU-hours."]}}